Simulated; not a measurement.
{"material": "amorphous SiO₂/largely crystalline HfO₂ with an oxide layer of 75% Cs and 25% Ga", "family": "dipole layers between amorphous silica and largely crystalline hafnia", "design": {"dopant": "Ga", "codopant": "Cs", "share": 75}, "added_cations_1e14_per_cm2": {"Cs": 5.44, "Ga": 1.81}, "method": "Learned potentials made this structure. NEP89 quenched the two films, and PET-MAD relaxed them, and then, with every mass set to 25 u, melted the middle of the stack at 5000 K, held it at 3200 K for 4.5 ps, cooled it to 1400 K in 9 ps and then to 100 K, and relaxed it. r²SCAN at 500 eV (PAW, Γ point, dipole correction) then relaxed it for up to 12 steps, towards 0.12 eV/Å. Atoms tagged 0 stayed where the potentials put them, and those tagged 2 moved as one body. The undoped stacks' and crystalline oxides' values were calculated beforehand in the DFT code, with the same PAW files. A threshold shift is the vacuum step of a blank, which is the same stack with a layer of HfO₂, less this stack's.", "check_against_measurements": "This method missed its check: for six elements, differences between mean shifts were 0.32 V off, where 0.25 was allowed and predicting no change gives 0.44. That supports a large change's direction, and not its size. The other quantities are unchecked. No measured shift was compared for Cs. No measured shift was compared for Ga.", "limits": "There is no silicon channel, gate metal or fixed charge, and the layer was put at the interface by hand. The potentials have no explicit long-range electrostatics. PET-MAD's energies favour large dipoles more than r²SCAN's do, so it probably exaggerates differences between layers. The slab's free faces can set its gap. The melt's height is fixed by an assumed volume for each oxide, which the added thickness mostly repeats.", "note": "This is one small glass. Its step scatters from glass to glass by 0.6 to 1.2 V, depending on the layer, so only the mean of many is a prediction. A state's shares are as the DFT code divides it among the atoms, and another division would give other shares.", "zero_of_the_shifts": "The blank only adds HfO₂ to HfO₂, which should shift nothing, yet its vacuum step lies 0.26 ± 0.05 V from that of the stack with no layer, for an unknown cause. So the zero of these shifts is unsure by about that much, and those from the blank were mostly more negative than the measured ones.", "threshold_shift_of_all_cells_V": {"mean": -1.679, "standard_error": 0.126, "cells": 123, "mean_from_the_stack_with_no_layer": -1.419}, "r2SCAN": {"vacuum_step_hafnia_less_silica_eV": 1.246, "slab_gap_eV": 3.03, "highest_filled_state_shares": {"Si": 0.0, "O": 0.96, "Hf": 0.04, "Ga": 0.0, "Cs": 0.0}, "lowest_empty_state_shares": {"Si": 0.29, "O": 0.68, "Hf": 0.0, "Ga": 0.0, "Cs": 0.03}, "threshold_shift_V": -3.112, "largest_force_left_eV_per_angstrom": 0.115, "dopants": {"Cs": {"effective_coordination_number": 5.94, "oxygen_bond_angstrom": 3.12, "share_of_its_oxygens_on_Si": 0.59, "share_of_its_oxygens_on_Hf": 0.44}, "Ga": {"effective_coordination_number": 3.96, "oxygen_bond_angstrom": 1.841, "share_of_its_oxygens_on_Si": 0.12, "share_of_its_oxygens_on_Hf": 0.88}}, "Si_O_Si_bridges": 46, "oxygens_on_one_Si": 4, "O_O_bonds": 0}, "structure_from_the_learned_potentials": {"cell_angstrom": [10.5, 10.5, 30.0], "elements": "Si O O O O Si O Si O O O O O O O O Si O O O O Si Si O Si Si Si Si O O O O O O O O O Si O O O Si Si O O O Si O Si Si Si Si O O Si O O O O O O O Si Si O O Si Si O Si O O O O O O O Hf O O O O O O Hf Hf Hf Hf Hf Hf Hf O O Hf Hf Hf Hf Hf Hf Hf Hf Hf Hf O O O O O Hf O O O Hf O O Hf O O O O O O O O O O O O O Hf O O Hf O O O O O Hf O O O O O O Ga Ga Cs Cs Cs Cs O O Cs Cs O O O", "tags": "00000110011001011111111110001000100000011011111001110100100101001111111022111212111212111222212111111221221221112122111222122212221122221112211211111111111111", "positions_angstrom": [[9.438, 1.567, 7.389], [3.667, 6.087, 7.549], [10.252, 8.343, 5.769], [7.912, 2.169, 7.542], [0.241, 3.894, 8.67], [1.026, 6.987, 11.483], [5.706, 1.191, 13.326], [0.986, 3.529, 7.297], [6.335, 0.138, 7.304], [9.38, 4.414, 13.492], [5.843, 9.453, 9.724], [3.45, 8.221, 9.072], [4.907, 9.695, 5.412], [1.383, 2.07, 10.955], [9.073, 8.654, 8.268], [1.459, 3.877, 13.052], [0.398, 4.969, 13.756], [7.11, 0.607, 11.215], [1.097, 5.68, 10.455], [3.691, 9.803, 12.932], [2.504, 7.671, 11.721], [6.147, 7.991, 10.425], [7.206, 1.412, 12.62], [0.541, 6.372, 12.911], [10.246, 5.007, 9.752], [6.342, 1.71, 7.659], [2.511, 9.424, 8.482], [1.383, 8.343, 5.972], [10.222, 9.346, 13.633], [2.467, 2.821, 7.42], [5.47, 8.047, 7.352], [5.261, 2.635, 6.843], [7.477, 2.968, 12.375], [9.355, 0.16, 6.609], [1.267, 4.969, 6.623], [10.402, 2.577, 6.533], [9.43, 6.233, 9.009], [3.481, 10.419, 5.824], [10.253, 1.352, 8.783], [1.732, 10.31, 9.596], [5.506, 6.735, 9.547], [2.72, 5.62, 6.302], [4.25, 0.783, 12.65], [7.266, 5.555, 12.242], [5.872, 1.721, 9.198], [5.266, 8.01, 11.789], [1.568, 2.319, 12.583], [7.583, 8.795, 6.024], [6.082, 9.27, 6.488], [5.836, 0.48, 10.246], [3.818, 8.206, 12.585], [9.176, 7.72, 9.614], [2.229, 6.995, 5.538], [10.084, 0.256, 11.25], [9.071, 9.065, 6.68], [2.196, 9.582, 5.254], [0.499, 1.431, 13.391], [1.453, 8.596, 7.578], [3.56, 4.339, 5.636], [7.765, 7.868, 10.454], [3.37, 10.364, 7.464], [10.405, 7.937, 10.711], [4.518, 7.212, 8.361], [3.714, 2.834, 6.323], [8.439, 0.739, 13.411], [9.31, 4.299, 10.869], [9.969, 0.194, 12.924], [8.306, 4.399, 12.204], [3.119, 1.907, 13.003], [0.575, 0.863, 10.121], [4.474, 0.864, 11.041], [3.457, 1.497, 5.393], [0.263, 9.774, 22.72], [3.767, 2.0, 22.928], [6.064, 0.907, 17.746], [8.976, 3.273, 21.173], [0.022, 1.873, 19.534], [7.266, 0.528, 24.309], [5.451, 8.304, 21.203], [7.262, 9.774, 22.722], [5.907, 3.236, 21.099], [2.268, 7.927, 21.018], [1.732, 0.083, 20.692], [5.514, 6.935, 24.74], [6.289, 6.872, 18.1], [3.765, 0.526, 24.307], [0.244, 3.707, 20.283], [6.905, 9.609, 20.638], [2.04, 8.936, 19.346], [2.014, 8.365, 23.204], [9.015, 3.118, 23.224], [9.013, 4.492, 24.693], [2.016, 1.678, 24.744], [7.406, 4.647, 20.653], [5.515, 8.365, 23.204], [10.153, 0.256, 20.542], [1.562, 5.587, 17.194], [6.368, 1.992, 19.458], [4.037, 6.868, 20.608], [3.358, 1.346, 20.488], [4.898, 9.807, 17.83], [7.264, 5.784, 24.319], [3.764, 5.785, 24.318], [3.958, 8.07, 18.951], [9.014, 6.934, 24.739], [5.513, 9.739, 24.671], [8.292, 6.918, 17.933], [2.012, 4.492, 24.693], [5.515, 3.116, 23.225], [3.288, 5.425, 19.523], [0.929, 7.198, 18.596], [3.759, 9.833, 16.194], [0.264, 5.784, 24.317], [2.047, 2.918, 21.043], [3.762, 4.524, 22.739], [0.265, 0.528, 24.307], [8.033, 0.717, 20.064], [5.529, 5.156, 17.442], [8.844, 8.67, 20.909], [0.263, 4.526, 22.738], [5.514, 4.493, 24.693], [7.265, 4.526, 22.738], [3.231, 0.08, 18.781], [0.265, 2.003, 22.929], [9.017, 9.737, 24.672], [2.013, 6.934, 24.738], [6.592, 8.879, 18.81], [3.764, 7.248, 22.922], [0.263, 7.248, 22.921], [9.015, 8.363, 23.204], [6.037, 6.099, 20.016], [9.225, 5.734, 20.421], [2.016, 3.117, 23.224], [9.015, 1.677, 24.746], [7.264, 7.247, 22.921], [7.266, 2.002, 22.93], [0.37, 4.481, 18.482], [7.412, 3.597, 18.97], [9.584, 7.344, 19.388], [5.517, 1.677, 24.746], [2.015, 9.739, 24.673], [0.004, 9.476, 19.073], [5.31, 0.524, 20.554], [3.76, 9.773, 22.719], [2.886, 4.156, 17.008], [4.137, 4.289, 18.355], [3.872, 8.076, 15.703], [3.965, 4.053, 10.289], [8.59, 10.23, 16.751], [8.486, 4.053, 16.487], [1.81, 1.544, 16.591], [0.631, 5.132, 15.34], [5.567, 8.03, 16.584], [4.63, 4.577, 14.602], [7.889, 7.727, 13.841], [3.99, 7.438, 13.968], [4.286, 2.584, 19.108], [2.661, 7.009, 16.451]]}, "structure_after_r2SCAN": {"cell_angstrom": [10.5, 10.5, 30.0], "elements": "Si O O O O Si O Si O O O O O O O O Si O O O O Si Si O Si Si Si Si O O O O O O O O O Si O O O Si Si O O O Si O Si Si Si Si O O Si O O O O O O O Si Si O O Si Si O Si O O O O O O O Hf O O O O O O Hf Hf Hf Hf Hf Hf Hf O O Hf Hf Hf Hf Hf Hf Hf Hf Hf Hf O O O O O Hf O O O Hf O O Hf O O O O O O O O O O O O O Hf O O Hf O O O O O Hf O O O O O O Ga Ga Cs Cs Cs Cs O O Cs Cs O O O", "tags": "00000110011001011111111110001000100000011011111001110100100101001111111022111212111212111222212111111221221221112122111222122212221122221112211211111111111111", "positions_angstrom": [[9.438, 1.567, 7.389], [3.667, 6.087, 7.549], [10.252, 8.343, 5.769], [7.912, 2.169, 7.542], [0.241, 3.894, 8.67], [1.02, 6.955, 11.473], [5.666, 1.128, 13.255], [0.986, 3.529, 7.297], [6.335, 0.138, 7.304], [9.307, 4.457, 13.335], [5.905, 9.431, 9.618], [3.45, 8.221, 9.072], [4.907, 9.695, 5.412], [1.367, 2.019, 10.906], [9.073, 8.654, 8.268], [1.4, 3.807, 12.928], [0.363, 4.882, 13.681], [7.1, 0.557, 11.174], [1.063, 5.652, 10.45], [3.667, 9.701, 12.942], [2.476, 7.685, 11.606], [6.182, 7.996, 10.377], [7.177, 1.357, 12.58], [0.582, 6.326, 12.907], [10.233, 4.992, 9.739], [6.342, 1.71, 7.659], [2.511, 9.424, 8.482], [1.383, 8.343, 5.972], [10.155, 9.278, 13.578], [2.467, 2.821, 7.42], [5.47, 8.047, 7.352], [5.261, 2.635, 6.843], [7.424, 2.916, 12.306], [9.355, 0.16, 6.609], [1.267, 4.969, 6.623], [10.402, 2.577, 6.533], [9.43, 6.233, 9.009], [3.481, 10.419, 5.824], [10.253, 1.352, 8.783], [1.705, 10.274, 9.586], [5.541, 6.733, 9.508], [2.72, 5.62, 6.302], [4.212, 0.673, 12.606], [7.148, 5.454, 11.974], [5.862, 1.704, 9.194], [5.268, 8.071, 11.697], [1.542, 2.25, 12.524], [7.583, 8.795, 6.024], [6.082, 9.27, 6.488], [5.83, 0.428, 10.204], [3.805, 8.13, 12.487], [9.192, 7.716, 9.614], [2.229, 6.995, 5.538], [10.032, 0.216, 11.209], [9.071, 9.065, 6.68], [2.196, 9.582, 5.254], [0.469, 1.361, 13.331], [1.453, 8.596, 7.578], [3.56, 4.339, 5.636], [7.788, 7.867, 10.446], [3.37, 10.364, 7.464], [10.404, 7.92, 10.708], [4.518, 7.212, 8.361], [3.714, 2.834, 6.323], [8.413, 0.723, 13.379], [9.249, 4.217, 10.758], [9.921, 0.139, 12.885], [8.243, 4.346, 12.072], [3.083, 1.803, 12.935], [0.552, 0.827, 10.111], [4.451, 0.715, 10.995], [3.457, 1.497, 5.393], [0.244, 9.09, 22.362], [3.748, 1.316, 22.57], [6.1, 0.322, 17.403], [8.939, 2.606, 20.819], [0.017, 1.233, 19.204], [7.246, -0.156, 23.95], [5.442, 7.625, 20.834], [7.242, 9.09, 22.363], [5.902, 2.57, 20.748], [2.252, 7.273, 20.674], [1.738, -0.519, 20.403], [5.494, 6.251, 24.381], [6.314, 6.26, 17.767], [3.746, -0.157, 23.949], [0.219, 3.064, 19.978], [6.906, 8.95, 20.306], [2.033, 8.364, 19.056], [1.995, 7.682, 22.846], [8.995, 2.435, 22.866], [8.993, 3.809, 24.335], [1.996, 0.994, 24.386], [7.394, 4.014, 20.314], [5.495, 7.681, 22.846], [10.165, -0.353, 20.268], [1.695, 5.008, 17.083], [6.412, 1.356, 19.141], [4.018, 6.241, 20.225], [3.376, 0.744, 20.166], [4.919, 9.247, 17.575], [7.244, 5.101, 23.96], [3.744, 5.101, 23.96], [3.946, 7.491, 18.625], [8.994, 6.25, 24.381], [5.493, 9.055, 24.313], [8.307, 6.293, 17.608], [1.993, 3.809, 24.335], [5.496, 2.433, 22.867], [3.211, 4.886, 18.958], [0.949, 6.625, 18.294], [3.77, 9.287, 15.947], [0.244, 5.1, 23.959], [2.036, 2.285, 20.692], [3.743, 3.841, 22.381], [0.246, -0.156, 23.949], [8.041, 0.06, 19.743], [5.566, 4.542, 17.083], [8.818, 7.98, 20.567], [0.244, 3.842, 22.379], [5.494, 3.809, 24.334], [7.245, 3.843, 22.38], [3.219, -0.496, 18.478], [0.245, 1.319, 22.57], [8.998, 9.054, 24.314], [1.994, 6.25, 24.379], [6.604, 8.255, 18.467], [3.745, 6.564, 22.564], [0.244, 6.564, 22.562], [8.995, 7.68, 22.846], [5.986, 5.428, 19.649], [9.202, 5.089, 20.082], [1.997, 2.433, 22.866], [8.996, 0.993, 24.388], [7.244, 6.564, 22.563], [7.247, 1.319, 22.571], [0.382, 3.861, 18.194], [7.418, 2.972, 18.625], [9.589, 6.706, 19.073], [5.498, 0.993, 24.388], [1.996, 9.056, 24.314], [-0.0, 8.866, 18.799], [5.321, -0.159, 20.153], [3.74, 9.089, 22.361], [2.893, 3.469, 16.65], [4.186, 3.632, 17.97], [3.886, 7.541, 15.488], [4.641, 4.194, 10.705], [8.696, 9.773, 16.636], [8.599, 3.371, 16.2], [1.754, 0.923, 16.337], [0.552, 4.859, 15.256], [5.605, 7.434, 16.26], [4.563, 4.281, 14.498], [7.836, 7.477, 13.857], [3.995, 7.132, 13.69], [4.309, 1.972, 18.779], [2.792, 6.308, 16.112]]}, "run_times": ["melt and quench of 2 cells with the learned potential PET-MAD, 64 runs (158 atoms): 3,193 to 6,081 s each on 4 vCPUs (AMD EPYC).", "r²SCAN relaxation, 125 runs (158 atoms): 126 to 1,366 s each on 16 vCPUs (AMD EPYC, Intel Xeon).", "HSE06 single point, 4 runs (158 atoms): 643 to 978 s each on 16 vCPUs (AMD EPYC, Intel Xeon)."]}